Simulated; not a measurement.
{"reaction": "[Pd(OH)₂(H₂O)₄]²⁺ + 2 e⁻ ⇌ [Pd(OH)₂(H₂O)₂] + 2 H₂O", "what": "Reduction of Pd(IV) with only water's ligands, at a net charge of +2, to Pd(II), with no proton", "about": "An equilibrium in water at 25 °C and infinite dilution, of the sort that decides what wet etches, cleans and polishes dissolve and keep in solution. A complex here has one central atom, and is given in its lowest form found, with whatever number of bound waters that has. Ions and ligands are crossed to fill series, so many of these species would really precipitate, polymerise or react further, or form too slowly to be seen, and none of that is considered.", "series": ["Reduction of M(IV) with only water's ligands, at a net charge of +2, to M(II), with no proton", "Reduction of Pd(IV) with only water's ligands, at a net charge of q, to Pd(II), with no proton"], "method": {"solvent": "There are two models of the water, both inside a continuum. The fuller one gives each solute 12 explicit outer waters, beyond any that are bound to its centre. The other has no outer waters. The continuum has no hydrogen bonds, and hydrates small or highly charged ions too weakly, so without outer waters a reaction that neutralises charge is often too favourable by many powers of ten.", "structures": "The learned potential OrbMol-v2, with a cheap continuum and corrections from DFT, searched the number of bound waters, the donors, the protons' places, the shape and the conformation. The lowest forms were then relaxed in B3LYP-D4 by PySCF, in C-PCM water with SMD's radii, with def2-SVP on H to F, def2-TZVP on heavier atoms (less the main groups' f functions), and diffuse functions on N, chalcogens and halogens. They were ranked by their free energy in ωB97M-V, the main method, less 8 kJ/mol for each bound water, which is our estimate of its gain from outer waters. The lowest was given outer waters, as were any close second and any likely form with one or two more bound waters, which may last only among outer ones. The lowest of those was then taken, by that method and the potential's vibrations, or by DFT's own where those were in doubt. It's used in every method. The model with no outer waters uses the form from which that cluster was begun, which needn't be its own lowest. Except under its clusters, a species is described below as it is with no outer waters.", "outer_waters": "The learned potential searched about 250 arrangements of the outer waters on that form, and B3LYP-D4 relaxed the whole of the likeliest cluster in which the solute keeps its protons and ligands. Its vibrations are from one-sided differences of DFT's forces, less the potential's estimate of their anharmonic error. A solute X has the chemical potential of X(H₂O)₁₂, less that of (H₂O)₁₂ at a twelfth of the liquid's concentration. One minimum so stands for the liquid's many arrangements. Bound waters may come off as it relaxes, which leaves more than 12 outer ones, and those further ones are subtracted at water's own chemical potential. The solute's conformation isn't searched again among the waters, so it may keep an inner hydrogen bond that they would really open. A free ligand, or an ion with only water's ligands, usually has the mean of two or three independent searches. Any CCSD(T) value with outer waters is ωB97M-V's, plus what CCSD(T) changes in the reaction without them, in which each proton is for this counted as H₃O⁺ less H₂O. There is none if a species has another form among the waters.", "free_energies": "All methods share the terms for nuclear motion: a rigid rotor with B3LYP-D4's unscaled harmonic vibrations, from differences of its forces, with Grimme's free-rotor entropy for modes under about 100 cm⁻¹. Small imaginary wavenumbers, which waters' nearly free turns often give, count as real. The terms include the spin's multiplicity and the symmetry number, which for a complex and its clusters is that of its donors on the nearest ideal polyhedron, halved if it's chiral and its ligand isn't. A linear complex has the whole molecule's, if that is larger. Other forms, conformers and orbital degeneracy aren't counted. Solutes are at 1 mol/L, and water is the pure liquid.", "energies": "Final energies are single points by PySCF, in the def2-TZVPD basis with density fitting, in SMD's continuum of water at 25 °C, with SMD18's radii for Br and I and at least 2 Å for each metal. Elements past Kr have def2's scalar-relativistic core potentials, and there is no other relativity, no spin–orbit coupling and no counterpoise correction. The second continuum is C-PCM, with 1.2 times the van der Waals radii (1.32 Å for H, and at least 2.4 Å for metals) and no surface tensions. The values in a vacuum are on the same structures. There most ions with two or more negative charges don't bind their last electrons, which only the basis holds in. CCSD(T) is a composite estimate of its basis limit in a vacuum, with ωB97M-V's solvation energy added: Hartree–Fock in quadruple zeta, MP2's correlation extrapolated from triple and quadruple zeta (both by PySCF), and Psi4's DLPNO-CCSD(T) less its local MP2 in triple zeta, with its normal cut-offs, but for a tight one on pairs and looser ones on triples. The bases are jun-cc-pV(n+d)Z for H, B to F and Al to Cl, cc-pwCVnZ for the d block, and aug-cc-pwCVnZ less its highest diffuse shell for the heavier p block, with core potentials from Cu on. The d block's outer cores and the heavier p block's d shells are correlated, and other cores are frozen. On 14 small reactions of ours, the local approximation was 0.014 eV (0.6% of their mean size) from canonical CCSD(T) on average, and at most 0.04 eV (3%), and bound every complex a little too weakly. ωB97M-V was repeated in def2-QZVPPD, as a check of the basis. Psi4 repeated ωB97M-V as a second code, with PCMSolver's IEF-PCM on the same spheres, in the median of five tilings. It began from PySCF's orbitals in a small basis, and took from PySCF SMD's surface tensions and any core potentials' integrals.", "water": "With outer waters, a water molecule's chemical potential is the step from (H₂O)₁₂ to (H₂O)₁₃, by the means of about 16 searches of each. Without them, it's that of one molecule in the continuum, at 55.34 mol/L.", "protons": "With outer waters, the proton's chemical potential is calculated, as the step from (H₂O)₁₂ to H⁺(H₂O)₁₂. Without them it isn't calculated: its hydration free energy is −1112.5 kJ/mol, which Tissandier and colleagues derived from measurements (as given by Kelly, Cramer and Truhlar, J. Phys. Chem. B 111, 408).", "electrons": "The electron is at the standard hydrogen electrode, with H₂ gas at 1 bar calculated in the same method.", "properties": "Charges, spins and Wiberg's bond orders are of ωB97M-V's orbitals in SMD, in intrinsic atomic orbitals that are built on the free atoms' Hartree–Fock orbitals. The frontier levels are that calculation's too, where the lowest empty one is often a diffuse state, and the dipole is about the centre of mass.", "tests": "Of 464 species that were searched again with twice the starts, 13 came out over 14 kJ/mol lower with outer waters, which is 2.5 powers of ten in a constant, and 13 as much higher. The largest fall was 25 kJ/mol. Of 925 searches of outer waters on ions that had several, 1 ended over 25 kJ/mol above their middle one, or the lower of two. Such a stray is left out, but wouldn't be noticed in a complex with a ligand, which nearly always has only one. In 189 reactions with no outer waters, ωB97M-V/def2-QZVPPD was 2.9 kJ/mol from the main method on average (4.2% of their free energies' mean size). In 189 reactions with no outer waters, ωB97M-V by Psi4 was 0.9 kJ/mol from the main method on average (1.3% of their free energies' mean size).", "runs": "The runs below include those on rival forms, whose warnings needn't apply to the forms that are used."}, "doubts": ["Some of these results are doubtful; see the notes after them."], "results": [{"model": "with 12 outer waters", "equation": "[Pd(OH)₂(H₂O)₄]²⁺ + 2 e⁻ ⇌ [Pd(OH)₂(H₂O)₂] + 2 H₂O", "known_error": "Against 76 potentials that were measured, or follow from measured constants, ωB97M-V's values with 12 outer waters were 0.20 V off on average (34% of their mean size), with a mean error of +0.12. The other methods' average misses were: PBE0-D3(BJ) 0.19, r²SCAN-D4 0.31, CCSD(T) 0.08 (on 12). Between like-charged cases that differ only in the ion or the ligand, the 104 changes were off by 35% of their measured mean size, and 96% of the 83 of 0.2 V or more had the right sign. Within one oxidation state, the 46 changes were off by 14% of their measured mean size, and 100% of the 35 of 0.2 V or more had the right sign. The check of ωB97M-V, whose marks were 0.3 V, 50% and 85%, was passed. For the 47 with only water's ligands, the mean error was +0.14, with a standard deviation of 0.27. Too few have this case's charges or this ion to give an error for those.", "scatter": "Independent searches of one solute's outer waters scatter by about 6 kJ/mol, which here is a standard deviation of about 0.02 in the value.", "standard potential against the hydrogen electrode, in V": {"ωB97M-V": 1.5, "PBE0-D3(BJ)": 1.48, "r²SCAN-D4": 1.06, "CCSD(T)": 1.4}, "agreement": "The 4 methods agree in sign, and span 0.44, or 29% of ωB97M-V's value. They share the structures and the model of the water, whose errors aren't in that spread."}, {"model": "with no outer waters", "equation": "[Pd(OH)₂(H₂O)₄]²⁺ + 2 e⁻ ⇌ [Pd(OH)₂(H₂O)₂] + 2 H₂O", "known_error": "Against 76 potentials that were measured, or follow from measured constants, ωB97M-V's values with no outer waters were 0.47 V off on average (83% of their mean size), with a mean error of +0.43. The other methods' average misses were: PBE0-D3(BJ) 0.36, r²SCAN-D4 0.27, LC-ωPBE-D3(BJ) 0.44, CCSD(T) 0.29 (on 12). Between like-charged cases that differ only in the ion or the ligand, the 104 changes were off by 29% of their measured mean size, and 99% of the 83 of 0.2 V or more had the right sign. Within one oxidation state, the 46 changes were off by 18% of their measured mean size, and 100% of the 35 of 0.2 V or more had the right sign. The check of ωB97M-V, whose marks were 0.3 V, 50% and 85%, was missed. For the 47 with only water's ligands, the mean error was +0.43, with a standard deviation of 0.37. Too few have this case's charges or this ion to give an error for those.", "standard potential against the hydrogen electrode, in V": {"ωB97M-V": 1.92, "PBE0-D3(BJ)": 1.68, "r²SCAN-D4": 1.33, "LC-ωPBE-D3(BJ)": 1.82, "CCSD(T)": 1.73}, "agreement": "The 5 methods agree in sign, and span 0.59, or 31% of ωB97M-V's value. They share the structures and the model of the water, whose errors aren't in that spread.", "in_another_continuum": {"ωB97M-V in C-PCM": 2.13}, "repeats": {"ωB97M-V": 1.925, "ωB97M-V/def2-QZVPPD": 1.861, "ωB97M-V by Psi4": 1.952}}], "free_energy's_parts_kJ_per_mol, with H₂ as the reductant": {"ωB97M-V energy in a vacuum": 1151.6, "ωB97M-V SMD solvation": 814.5, "the protons' cited hydration": -2225.1, "B3LYP-D4 nuclear motion, with spin and symmetry": -112.4, "total with no outer waters": -371.4, "ωB97M-V change to the model with outer waters": 82.5, "total with 12 outer waters": -288.8}, "species": [{"species": "[Pd(OH)₂(H₂O)₄]²⁺", "spin": "singlet", "spins_tried": ["singlet"], "coordination_number": 6, "shape": "octahedral", "opposite_each_other": ["H₂O and H₂O", "H₂O and OH", "H₂O and OH"], "bonds_to_the_centre": [{"donor": "OH", "B3LYP-D4_lengths_Å": [1.922, 1.926], "ωB97M-V_bond_orders": [0.67, 0.66]}, {"donor": "H₂O", "B3LYP-D4_lengths_Å": [2.009, 2.015, 2.101, 2.106], "ωB97M-V_bond_orders": [0.36, 0.36, 0.23, 0.23]}], "ωB97M-V_charges_e": {"Pd": 1.69, "H₂O, on average": 0.25, "OH, on average": -0.34}, "most_positive_proton": {"on": "O", "ωB97M-V_charge_e": 0.467, "B3LYP-D4_bond_length_Å": 0.979}, "ωB97M-V_levels_eV": {"highest filled": -11.614, "lowest empty": -2.454}, "ωB97M-V_dipole_D": 8.01, "ωB97M-V_SMD_solvation_energy_kJ_per_mol": -1015.0, "CCSD_T1_diagnostic": 0.0188, "B3LYP-D4_zero_point_energy_kJ_per_mol": 341.8, "symmetry_number": 2, "searched": {"relaxations by the learned potential": 264, "constitutions ranked by DFT": 6, "forms that DFT began to relax": 5}, "B3LYP-D4_harmonic_wavenumbers_cm⁻¹": "46 74 96 146 152 158 174 177 182 196 204 225 235 242 279 396 406 467 492 600 608 658 669 735 751 796 808 868 886 1044 1082 1570 1579 1583 1591 3624 3634 3684 3686 3698 3699 3704 3715 3759 3760", "B3LYP-D4_atoms_Å": "Pd 0.000 0.000 0.000; O -1.036 1.163 1.279; O -1.780 -1.066 -0.359; O -0.447 1.259 -1.387; O 1.621 0.951 0.405; O 1.021 -1.123 -1.317; O 0.427 -1.279 1.611; H -1.633 1.768 0.792; H 0.884 -2.082 -1.173; H 1.388 -1.333 1.777; H -0.054 0.912 -2.210; H 1.627 1.718 -0.200; H -2.151 -0.829 -1.230; H 1.981 -0.959 -1.209; H -0.423 1.739 1.780; H 0.133 -2.195 1.452; H -1.653 -2.033 -0.377", "its_clusters_with_outer_waters": [{"hydrogen_bonds_given_to_the_outer_waters": 10, "hydrogen_bonds_taken_from_them": 3, "ωB97M-V_charge_on_them_e": 0.8, "B3LYP-D4_bonds_to_the_centre_Å": {"OH": [1.942, 1.951], "H₂O": [1.998, 2.024, 2.076, 2.083]}, "ωB97M-V_chemical_potential_less_that_with_no_outer_waters_kJ_per_mol": -83.8}, {"hydrogen_bonds_given_to_the_outer_waters": 9, "hydrogen_bonds_taken_from_them": 4, "ωB97M-V_charge_on_them_e": 0.72, "B3LYP-D4_bonds_to_the_centre_Å": {"OH": [1.953, 1.956], "H₂O": [2.008, 2.008, 2.067, 2.088]}, "ωB97M-V_chemical_potential_less_that_with_no_outer_waters_kJ_per_mol": -74.1}, {"hydrogen_bonds_given_to_the_outer_waters": 9, "hydrogen_bonds_taken_from_them": 2, "ωB97M-V_charge_on_them_e": 0.8, "B3LYP-D4_bonds_to_the_centre_Å": {"OH": [1.942, 1.955], "H₂O": [2.0, 2.017, 2.069, 2.075]}, "ωB97M-V_chemical_potential_less_that_with_no_outer_waters_kJ_per_mol": -86.1}], "the_first_cluster's_B3LYP-D4_atoms_Å": "Pd 0.000 0.000 0.000; O -1.201 1.416 0.739; O -1.677 -1.207 -0.205; O -0.348 0.759 -1.754; O 1.556 1.159 0.202; O 1.180 -1.454 -0.769; O 0.273 -0.704 1.941; H -1.157 2.275 0.184; H 0.954 -2.387 -0.434; H 1.239 -0.856 2.185; H 0.005 0.127 -2.414; H 1.470 1.901 -0.441; H -1.710 -1.646 -1.113; H 2.147 -1.268 -0.509; H -0.914 1.684 1.686; H -0.196 -1.575 2.047; H -1.657 -1.937 0.470; O 2.799 -1.000 2.626; H 3.261 -1.008 1.755; H 3.032 -1.831 3.066; O -0.507 2.214 3.096; H 0.478 2.071 3.117; H -0.867 1.643 3.791; O 0.664 -3.897 -0.026; H 0.153 -4.359 -0.750; H 1.456 -4.430 0.143; O -1.103 3.608 -0.621; H -1.224 4.381 -0.048; H -0.171 3.661 -0.944; O 0.557 -1.326 -3.507; H 1.136 -1.601 -2.772; H 1.047 -1.488 -4.327; O 5.694 -0.687 -1.619; H 5.483 -0.511 -2.550; H 6.357 -0.016 -1.389; O 1.507 3.408 -1.450; H 1.623 3.258 -2.402; H 2.152 4.095 -1.219; O 2.154 1.850 2.751; H 1.954 1.664 1.798; H 2.472 0.987 3.072; O -0.922 -4.927 -1.908; H -0.495 -5.339 -2.674; H -1.289 -4.073 -2.241; O -1.746 -2.388 -2.562; H -0.979 -2.017 -3.066; H -2.538 -2.198 -3.089; O -1.114 -2.960 1.738; H -0.483 -3.536 1.239; H -1.615 -3.519 2.351; O 3.512 -0.672 0.013; H 3.083 0.216 0.013; H 4.298 -0.635 -0.586"}, {"species": "[Pd(OH)₂(H₂O)₂]", "spin": "singlet", "spins_tried": ["singlet"], "coordination_number": 4, "shape": "square planar", "opposite_each_other": ["H₂O and OH", "H₂O and OH"], "bonds_to_the_centre": [{"donor": "OH", "B3LYP-D4_lengths_Å": [1.973, 1.974], "ωB97M-V_bond_orders": [0.51, 0.51]}, {"donor": "H₂O", "B3LYP-D4_lengths_Å": [2.125, 2.125], "ωB97M-V_bond_orders": [0.22, 0.22]}], "ωB97M-V_charges_e": {"Pd": 0.95, "H₂O, on average": 0.15, "OH, on average": -0.62}, "most_positive_proton": {"on": "O", "ωB97M-V_charge_e": 0.441, "B3LYP-D4_bond_length_Å": 0.973}, "ωB97M-V_levels_eV": {"highest filled": -9.248, "lowest empty": 0.516}, "ωB97M-V_dipole_D": 7.58, "ωB97M-V_SMD_solvation_energy_kJ_per_mol": -138.9, "CCSD_T1_diagnostic": 0.0218, "B3LYP-D4_zero_point_energy_kJ_per_mol": 199.0, "symmetry_number": 2, "searched": {"relaxations by the learned potential": 264, "constitutions ranked by DFT": 4, "forms that DFT began to relax": 6}, "B3LYP-D4_harmonic_wavenumbers_cm⁻¹": "86 111 120 136 143 149 183 188 249 359 368 511 541 564 566 684 690 859 979 1587 1590 3724 3726 3782 3786 3797 3798", "B3LYP-D4_atoms_Å": "Pd 0.000 0.000 0.000; O -0.039 -0.844 -1.950; O 1.968 0.061 -0.123; O -0.064 0.835 1.787; O -2.117 -0.169 0.073; H 0.817 0.793 2.189; H -2.560 0.385 -0.593; H -0.316 -1.777 -1.946; H 2.309 0.679 0.543; H 0.848 -0.843 -2.349; H -2.459 0.138 0.931", "its_clusters_with_outer_waters": [{"hydrogen_bonds_given_to_the_outer_waters": 6, "hydrogen_bonds_taken_from_them": 5, "ωB97M-V_charge_on_them_e": 0.0, "B3LYP-D4_bonds_to_the_centre_Å": {"OH": [1.995, 1.999], "H₂O": [2.095, 2.096]}, "ωB97M-V_chemical_potential_less_that_with_no_outer_waters_kJ_per_mol": -28.2}, {"hydrogen_bonds_given_to_the_outer_waters": 6, "hydrogen_bonds_taken_from_them": 5, "ωB97M-V_charge_on_them_e": -0.02, "B3LYP-D4_bonds_to_the_centre_Å": {"OH": [1.995, 1.997], "H₂O": [2.089, 2.102]}, "ωB97M-V_chemical_potential_less_that_with_no_outer_waters_kJ_per_mol": -32.7}, {"hydrogen_bonds_given_to_the_outer_waters": 6, "hydrogen_bonds_taken_from_them": 4, "ωB97M-V_charge_on_them_e": 0.02, "B3LYP-D4_bonds_to_the_centre_Å": {"OH": [1.996, 2.003], "H₂O": [2.087, 2.096]}, "ωB97M-V_chemical_potential_less_that_with_no_outer_waters_kJ_per_mol": -32.0}], "the_first_cluster's_B3LYP-D4_atoms_Å": "Pd 0.000 0.000 0.000; O -0.154 -1.638 -1.296; O 1.987 -0.093 -0.151; O 0.070 1.537 1.276; O -2.091 -0.066 0.138; H 0.983 1.881 1.332; H -2.470 0.611 -0.488; H -0.640 -2.331 -0.784; H 2.396 0.718 0.202; H 0.752 -1.996 -1.520; H -2.428 0.231 1.032; O 2.845 2.086 1.510; H 3.081 1.498 2.271; H 3.419 2.863 1.578; O 2.422 -2.162 -1.772; H 2.734 -2.861 -1.153; H 2.485 -1.328 -1.239; O 3.242 -3.910 0.266; H 2.954 -3.225 0.923; H 2.630 -4.651 0.392; O -0.111 -2.380 2.753; H -0.330 -1.462 3.039; H -0.706 -2.572 1.996; O -0.573 0.263 3.491; H -0.235 0.788 2.699; H -0.127 0.624 4.271; O 2.430 -1.832 1.855; H 2.272 -1.198 1.097; H 1.521 -2.068 2.170; O 3.232 0.223 3.483; H 2.990 -0.583 2.958; H 4.144 0.072 3.774; O -1.739 -2.902 0.497; H -2.268 -2.088 0.411; H -2.363 -3.659 0.394; O -3.036 0.928 2.456; H -2.263 0.706 3.024; H -2.848 1.840 2.150; O -2.946 2.047 -1.269; H -3.909 2.141 -1.326; H -2.672 2.606 -0.499; O -1.987 3.147 1.036; H -1.130 2.622 1.112; H -1.764 4.070 1.227; O -3.377 -5.093 0.222; H -3.619 -5.255 -0.704; H -4.228 -5.003 0.681"}], "notes_on_the_results": {"doubts": ["[Pd(OH)₂(H₂O)₄]²⁺: Psi4's energy in water changes by 0.03 eV on another tiling of its cavity.", "[Pd(OH)₂(H₂O)₄]²⁺: In a cluster with outer waters: It has an imaginary wavenumber of 110i cm⁻¹, which was counted as real, so it may not be a minimum."]}, "run_times": ["a search by a learned potential (OrbMol-v2, with a cheap continuum), with single points by B3LYP-D4 in C-PCM water in PySCF, 3 runs (3 to 17 atoms): 18 to 136 s each on 8 vCPUs (AMD EPYC).", "relaxation of the likeliest forms by B3LYP-D4 in C-PCM water, in PySCF (17 atoms): 626 s on 8 vCPUs (AMD EPYC).", "a search by a learned potential (OrbMol-v2, with a cheap continuum), with single points and forces by B3LYP-D4 in C-PCM water in PySCF, 2 runs (11 to 17 atoms): 120 to 133 s each on 8 vCPUs (AMD EPYC).", "relaxation of the likeliest forms by B3LYP-D4 in C-PCM water, in PySCF, 2 runs (3 to 11 atoms): 17 to 406 s each on 4 vCPUs (AMD EPYC).", "vibrations by B3LYP-D4 in C-PCM water, in PySCF, 3 runs (2 to 11 atoms): 5 to 169 s each on 4 vCPUs (AMD EPYC).", "def2-TZVPD single points in PySCF, in four functionals in SMD water, and in ωB97M-V also in C-PCM and a vacuum, 6 runs (2 to 17 atoms): 5 to 463 s each on 4 vCPUs (AMD EPYC, Intel Xeon).", "vibrations by B3LYP-D4 in C-PCM water, in PySCF (17 atoms): 218 s on 16 vCPUs (AMD EPYC).", "a search of outer waters by a learned potential (OrbMol-v2, with a cheap continuum), 6 runs (47 to 53 atoms): 426 to 1,163 s each on 32 vCPUs (AMD EPYC, Intel Xeon).", "relaxation with outer waters by B3LYP-D4 in C-PCM water, in PySCF, 6 runs (47 to 53 atoms): 473 to 777 s each on 16 vCPUs (AMD EPYC, Intel Xeon).", "vibrations with outer waters by B3LYP-D4 in C-PCM water, in PySCF, 12 runs (47 to 53 atoms): 890 to 2,092 s each on 32 vCPUs (AMD EPYC, Intel Xeon).", "def2-TZVPD single points in PySCF, in three functionals in SMD water, 6 runs (47 to 53 atoms): 855 to 2,774 s each on 16 vCPUs (AMD EPYC, Intel Xeon).", "relaxation by B3LYP-D4 in C-PCM water, in PySCF (2 atoms): 17 s on 4 vCPUs (AMD EPYC).", "ωB97M-V/def2-QZVPPD single point in SMD water, in PySCF (17 atoms): 209 s on 8 vCPUs (AMD EPYC).", "ωB97M-V/def2-QZVPPD single point in SMD water, in PySCF, 3 runs (2 to 11 atoms): 5 to 98 s each on 4 vCPUs (AMD EPYC)."]}